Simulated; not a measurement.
{"material": "amorphous Sc₀.₉Al₀.₁O₁.₅ on monolayer WSe₂", "family": "amorphous insulators on monolayer channels", "design": {"channel": "WSe2", "host": "Sc", "guest": "Al", "share": 0.1, "nitrogen": 0}, "what": "one cell of amorphous Sc₀.₉Al₀.₁O₁.₅", "formula": "Al4Sc38O63", "method": "Quenched from the melt with the learned potential PET-MAD, which also gave the vibrations, and relaxed with its cell in r²SCAN (our DFT code). The gap with vibrations is from one snapshot, so its difference from the gap at rest is noisy. A gap is at Γ. It passes over one filled level for every 20 anions, and up to as many empty ones that are spread over fewer than ten atoms. Our DFT code is version 0.2.0, and VASP is version 6.6.1, in our patched build r10. PET-MAD gives forces in two ways, as the gradient of its energy and by a quicker direct prediction, which needn't agree with it. This cell was quenched with the gradient, and the glasses in the method's own check against measurements with the direct forces. The optical permittivity is from r²SCAN in VASP.", "check_against_measurements": {"summary": "This method failed its check, against 20 barriers for holes by photoemission on MoS₂ and WS₂ of one or more layers. A change of insulator was 1.31 eV off (root mean square), where 0.5 was allowed and predicting no change gives 1.28. The values were 1.0 eV off, and the worst, one each of TiO₂ and ZnO, 2.5 eV. Three changes of channel on silica were 0.95 eV off, against 0.57. Six conduction edges by internal photoemission were from 0.4 eV too low to 1.4 eV too high. These figures are from before hydrogen was tethered to the anions in the melt. The channel's gap, which the barrier for electrons subtracts, is unchecked, as are the density, the permittivity and the bonds.", "properties": {}}, "caveats": ["By our own rule, a cell is partly crystallised if its cations' strongest Bragg peak is over half a perfect crystal's. Glassy ones have 0.15 to 0.4 of it, and some lie between.", "The hybrid's gaps of these glasses can miss those of real films by about 2 eV either way. Silica's is 9.9 eV against a measured 8.9 (Afanas'ev and Stesmans, 2000)."], "quench_ps": 13.8, "partly_crystallised": false, "density_g_cm3": 3.604, "optical_permittivity_zz": 4.071, "gap_ev": {"r2scan": 4.458, "hse06": 5.615, "dielectric_dependent_pbe0": 6.325, "dielectric_dependent_pbe0_with_vibrations": 5.959}, "cations": {"Al": {"anions_around": 4.75, "median_bond_angstrom": 1.802}, "Sc": {"anions_around": 5.816, "median_bond_angstrom": 2.095}}, "largest_force_left_ev_angstrom": 0.032, "structure_from_learned_potential": {"lattice_angstrom": [[10.947, 0.0, 0.0], [0.0, 10.947, 0.0], [0.0, 0.0, 10.947]], "sites_fractional": [["Sc", 0.1164, 0.1474, 0.3137], ["O", 0.6519, 0.5664, 0.119], ["O", 0.9899, 0.7258, 0.5786], ["Sc", 0.727, 0.4215, 0.4887], ["Sc", 0.8074, 0.6533, 0.1377], ["O", 0.7355, 0.3558, 0.3002], ["O", 0.9019, 0.48, 0.4476], ["Sc", 0.2441, 0.5136, 0.2168], ["O", 0.7608, 0.8446, 0.4917], ["O", 0.0876, 0.0842, 0.936], ["O", 0.781, 0.8523, 0.106], ["O", 0.36, 0.0653, 0.5086], ["O", 0.2223, 0.4003, 0.0565], ["O", 0.5578, 0.6643, 0.7858], ["Sc", 0.4524, 0.9901, 0.338], ["Al", 0.6195, 0.3616, 0.8172], ["Sc", 0.7297, 0.6247, 0.7436], ["O", 0.0193, 0.2415, 0.6419], ["Sc", 0.4123, 0.4968, 0.4811], ["Sc", 0.9153, 0.1417, 0.5044], ["O", 0.0869, 0.447, 0.2822], ["Sc", 0.1154, 0.8062, 0.2625], ["Sc", 0.6138, 0.714, 0.4481], ["Sc", 0.1667, 0.9227, 0.8345], ["O", 0.2958, 0.1492, 0.7484], ["O", 0.5333, 0.1608, 0.3538], ["O", 0.7479, 0.2453, 0.8318], ["Sc", 0.5931, 0.4372, 0.2267], ["O", 0.9872, 0.3119, 0.8818], ["O", 0.2833, 0.5739, 0.3856], ["O", 0.179, 0.7788, 0.6953], ["O", 0.0799, 0.0461, 0.4659], ["Sc", 0.7003, 0.1706, 0.995], ["Sc", 0.3805, 0.3117, 0.7333], ["O", 0.4018, 0.3784, 0.2574], ["Sc", 0.1491, 0.2605, 0.9635], ["O", 0.7264, 0.6999, 0.3121], ["O", 0.8548, 0.0474, 0.3529], ["O", 0.2208, 0.3734, 0.8056], ["Sc", 0.1913, 0.1432, 0.5947], ["Al", 0.7467, 0.9217, 0.6324], ["O", 0.6301, 0.9668, 0.2698], ["Al", 0.4584, 0.966, 0.5901], ["Sc", 0.1978, 0.6486, 0.5322], ["Sc", 0.9263, 0.3487, 0.2154], ["Sc", 0.0825, 0.8845, 0.5625], ["O", 0.9463, 0.7552, 0.2944], ["Sc", 0.552, 0.5841, 0.9629], ["O", 0.837, 0.0567, 0.6597], ["O", 0.5727, 0.5211, 0.403], ["Sc", 0.3963, 0.7348, 0.7439], ["Sc", 0.0127, 0.6902, 0.7703], ["Sc", 0.2553, 0.5192, 0.9189], ["Sc", 0.9506, 0.1367, 0.7986], ["O", 0.3959, 0.5516, 0.0707], ["O", 0.7231, 0.6131, 0.5589], ["O", 0.3958, 0.3329, 0.5534], ["O", 0.78, 0.8143, 0.7486], ["O", 0.4009, 0.9198, 0.732], ["O", 0.3306, 0.1784, 0.0038], ["O", 0.3044, 0.9307, 0.9594], ["O", 0.307, 0.6905, 0.89], ["O", 0.5868, 0.3045, 0.079], ["O", 0.8485, 0.0438, 0.9357], ["O", 0.5747, 0.0365, 0.9809], ["O", 0.5284, 0.7609, 0.016], ["O", 0.4624, 0.4199, 0.8754], ["O", 0.9005, 0.5329, 0.7356], ["Sc", 0.8768, 0.6603, 0.4526], ["O", 0.9737, 0.2625, 0.3769], ["O", 0.0165, 0.8355, 0.8861], ["Sc", 0.0527, 0.4109, 0.7236], ["Sc", 0.589, 0.9033, 0.1007], ["O", 0.7482, 0.2266, 0.4992], ["O", 0.8402, 0.6683, 0.9427], ["Sc", 0.409, 0.3376, 0.0625], ["O", 0.1805, 0.8061, 0.431], ["O", 0.8954, 0.4904, 0.1069], ["O", 0.1005, 0.9777, 0.1846], ["O", 0.119, 0.4818, 0.5644], ["O", 0.8153, 0.1814, 0.1408], ["O", 0.1908, 0.2659, 0.4414], ["O", 0.2979, 0.1141, 0.2713], ["Sc", 0.3743, 0.2398, 0.39], ["Sc", 0.8384, 0.8524, 0.9224], ["O", 0.0591, 0.2199, 0.1401], ["O", 0.3648, 0.6164, 0.6087], ["Sc", 0.9636, 0.0724, 0.0831], ["O", 0.639, 0.3774, 0.6549], ["Sc", 0.4228, 0.0634, 0.8628], ["O", 0.5268, 0.2094, 0.7912], ["Sc", 0.2708, 0.0327, 0.108], ["Sc", 0.8882, 0.4834, 0.9245], ["Sc", 0.676, 0.1827, 0.6645], ["Al", 0.0603, 0.3959, 0.4347], ["O", 0.081, 0.5542, 0.8694], ["O", 0.4877, 0.8548, 0.4736], ["O", 0.7005, 0.4858, 0.8805], ["O", 0.3998, 0.9067, 0.1788], ["Sc", 0.7943, 0.8839, 0.3054], ["O", 0.2044, 0.6914, 0.1563], ["O", 0.6084, 0.0092, 0.6331], ["Sc", 0.3505, 0.7553, 0.0567], ["Sc", 0.7112, 0.1647, 0.3136], ["O", 0.0882, 0.015, 0.6982]]}, "structure_after_r2scan": {"lattice_angstrom": [[10.819, 0.27, 0.275], [0.27, 11.052, 0.052], [0.275, 0.052, 10.896]], "sites_fractional": [["Sc", 0.1151, 0.1517, 0.3106], ["O", 0.6567, 0.5807, 0.1049], ["O", 0.0046, 0.7257, 0.5804], ["Sc", 0.7243, 0.431, 0.4761], ["Sc", 0.8074, 0.6572, 0.1292], ["O", 0.7267, 0.3678, 0.2899], ["O", 0.9018, 0.4752, 0.4303], ["Sc", 0.2492, 0.5232, 0.2116], ["O", 0.7562, 0.8394, 0.4987], ["O", 0.0837, 0.0996, 0.9279], ["O", 0.7785, 0.8539, 0.1128], ["O", 0.3569, 0.0525, 0.5078], ["O", 0.2302, 0.4123, 0.0451], ["O", 0.5566, 0.675, 0.777], ["Sc", 0.432, 0.9551, 0.3565], ["Al", 0.6161, 0.3602, 0.8455], ["Sc", 0.7313, 0.6352, 0.7381], ["O", 0.0161, 0.2457, 0.638], ["Sc", 0.4118, 0.4864, 0.4812], ["Sc", 0.9091, 0.1432, 0.5026], ["O", 0.0967, 0.444, 0.281], ["Sc", 0.1325, 0.8271, 0.2734], ["Sc", 0.6157, 0.7225, 0.4387], ["Sc", 0.1708, 0.9254, 0.8294], ["O", 0.3232, 0.1467, 0.7307], ["O", 0.541, 0.1105, 0.3316], ["O", 0.7586, 0.2447, 0.8237], ["Sc", 0.5792, 0.4657, 0.2164], ["O", 0.9841, 0.3237, 0.8791], ["O", 0.2882, 0.5707, 0.3833], ["O", 0.1858, 0.7796, 0.698], ["O", 0.0763, 0.047, 0.4593], ["Sc", 0.6911, 0.1562, 0.9871], ["Sc", 0.4025, 0.3104, 0.7234], ["O", 0.4217, 0.3556, 0.253], ["Sc", 0.1443, 0.27, 0.9645], ["O", 0.7686, 0.6836, 0.3145], ["O", 0.8329, 0.0487, 0.3622], ["O", 0.2246, 0.3611, 0.791], ["Sc", 0.1953, 0.1476, 0.5955], ["Al", 0.7419, 0.9264, 0.6338], ["O", 0.597, 0.8631, 0.3046], ["Al", 0.4495, 0.9683, 0.6114], ["Sc", 0.1958, 0.6469, 0.5343], ["Sc", 0.9316, 0.378, 0.2294], ["Sc", 0.0876, 0.8889, 0.5602], ["O", 0.9685, 0.7925, 0.3356], ["Sc", 0.5394, 0.5937, 0.9543], ["O", 0.8337, 0.0564, 0.6549], ["O", 0.5678, 0.5378, 0.3956], ["Sc", 0.3941, 0.7319, 0.7235], ["Sc", 0.0082, 0.6965, 0.7746], ["Sc", 0.2622, 0.5116, 0.8917], ["Sc", 0.9432, 0.1521, 0.7976], ["O", 0.4215, 0.5371, 0.1034], ["O", 0.7236, 0.6087, 0.5548], ["O", 0.4109, 0.3152, 0.5363], ["O", 0.7823, 0.8209, 0.7496], ["O", 0.3859, 0.9173, 0.7519], ["O", 0.3255, 0.1799, 0.0031], ["O", 0.291, 0.9274, 0.9684], ["O", 0.3354, 0.6737, 0.8941], ["O", 0.5984, 0.3212, 0.0265], ["O", 0.8489, 0.0454, 0.9325], ["O", 0.5642, 0.0278, 0.0001], ["O", 0.5239, 0.7661, 0.0174], ["O", 0.4484, 0.4283, 0.8759], ["O", 0.9022, 0.5375, 0.7309], ["Sc", 0.8867, 0.6588, 0.4589], ["O", 0.9726, 0.2635, 0.3774], ["O", 0.0173, 0.8438, 0.8862], ["Sc", 0.0555, 0.4142, 0.7171], ["Sc", 0.5806, 0.8886, 0.1183], ["O", 0.7399, 0.2427, 0.4997], ["O", 0.8487, 0.6749, 0.9315], ["Sc", 0.4125, 0.337, 0.0573], ["O", 0.2078, 0.814, 0.4361], ["O", 0.9062, 0.499, 0.0995], ["O", 0.0981, 0.9933, 0.1846], ["O", 0.1147, 0.4826, 0.553], ["O", 0.7902, 0.1594, 0.1397], ["O", 0.195, 0.2639, 0.4381], ["O", 0.2975, 0.1068, 0.2748], ["Sc", 0.3869, 0.2223, 0.3798], ["Sc", 0.8359, 0.8613, 0.9228], ["O", 0.046, 0.2328, 0.1371], ["O", 0.3489, 0.5854, 0.6236], ["Sc", 0.9604, 0.0829, 0.0806], ["O", 0.604, 0.3692, 0.6742], ["Sc", 0.4244, 0.0627, 0.8687], ["O", 0.5329, 0.204, 0.8205], ["Sc", 0.273, 0.0368, 0.1115], ["Sc", 0.8788, 0.4855, 0.9189], ["Sc", 0.67, 0.19, 0.6702], ["Al", 0.0677, 0.3888, 0.4339], ["O", 0.0899, 0.5558, 0.8494], ["O", 0.4743, 0.8306, 0.5254], ["O", 0.6959, 0.495, 0.8716], ["O", 0.3799, 0.8956, 0.189], ["Sc", 0.7984, 0.8798, 0.3142], ["O", 0.2018, 0.697, 0.1606], ["O", 0.5982, 0.0161, 0.6442], ["Sc", 0.3409, 0.7662, 0.052], ["Sc", 0.7085, 0.1802, 0.3139], ["O", 0.0987, 0.0196, 0.6926]]}, "run_times": ["r²SCAN and HSE06 on the channel in our DFT code, 2 runs (3 to 12 atoms): 24 to 45 s each on 16 vCPUs (AMD EPYC, Intel Xeon).", "melt and quench of the film with PET-MAD, 16 runs (137 atoms): 1,445 to 3,512 s each on 4 vCPUs (AMD EPYC).", "relaxation of the sheet on the film with PET-MAD and D3, 16 runs (173 atoms): 386 to 1,202 s each on 4 vCPUs (AMD EPYC).", "r²SCAN+rVV10 relaxation of the stack in our DFT code, 16 runs (173 atoms): 85 to 208 s each on 16 vCPUs (AMD EPYC, Intel Xeon).", "melt, quench and vibrations of the glass with PET-MAD, on its energy's gradient, 6 runs (105 atoms): 2,249 to 2,988 s each on 4 vCPUs (Intel Xeon).", "r²SCAN relaxation of the glass in our DFT code, 6 runs (105 atoms): 82 to 464 s each on 16 vCPUs (AMD EPYC, Intel Xeon).", "levels of the glass in our DFT code, once with HSE06 and twice with dielectric-dependent PBE0, 6 runs (105 atoms): 220 to 344 s each on 16 vCPUs (AMD EPYC)."]}